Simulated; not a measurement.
{"formula": "Rb3Co2F9", "space_group": "C2", "property": "effective masses", "method": {"name": "r²SCAN+U without spin–orbit coupling or phonons, as the bare bands' conductivity masses, averaged over each edge's carriers at 300 K", "program": "The DFT code and BoltzTraP2 26.3.1"}, "notes": ["A carrier's mass is the harmonic mean over directions.", "The distance to the next band is the least at one k-point, among the states within 0.1 eV of the edge.", "The moments are held in their order, which a real crystal may have lost at 300 K. Another order, even of nearly the same energy, can halve or double a heavy mass.", "Values are capped at 50 mₑ. A heavier mass is only rough, and the interpolation's noise can make it far too light.", "These masses can depend strongly on the U, and with the same U two codes differed by a quarter in one of our tests. Real carriers in such a crystal may hop as small polarons, which are left out.", "Coordinates of k are in the reciprocal axes of the conventional cell.", "The remaining notes are on the crystal's structure and ground state.", "In our tests on five chlorides and bromides, the gap in r²SCAN with a U was up to 1.5 eV too narrow. We have tested no fluoride, whose gap may be several eV too narrow.", "r²SCAN+U can choose the wrong magnetic order, or give one to a crystal that really has none.", "With a U, an order of the d orbitals can distort a crystal far more than it really does."], "caution": "Some of these results are doubtful; see the notes after them.", "values": {"electron_mass_mₑ": "over 50", "electron_masses_by_direction_mₑ": {"along a": 39, "along b": 41, "along c": "over 50"}, "electron_density_of_states_mass_mₑ": 19, "effective_density_of_conduction_states_at_300_K_per_cm3": 2.2e+21, "conduction_bottom_at": "zone-boundary point k = (0.5, 0.5, −0.5)", "distance_to_the_next_conduction_band_of_its_spin_eV": 0.15, "hole_mass_mₑ": "over 50", "hole_masses_by_direction_mₑ": {"along a": 29, "along b": "over 50", "along c": "over 50"}, "hole_density_of_states_mass_mₑ": 28, "effective_density_of_valence_states_at_300_K_per_cm3": 3.7e+21, "valence_top_at": "near k = (0.93, 0.27, −0.03)", "distance_to_the_next_valence_band_of_its_spin_eV": 0.09}, "structure": {"cell": {"a": 10.148, "b": 5.84, "c": 7.43, "beta": 90.15}, "sites": [["Rb", "2a", 0, 0, 0], ["Rb", "4c", 0.1663, 0.5111, 0.6377], ["Co", "4c", 0.1668, 0.5047, 0.1556], ["F", "2a", 0, 0.502, 0], ["F", "4c", 0.0884, 0.2797, 0.2881], ["F", "4c", 0.0913, 0.7366, 0.2951], ["F", "4c", 0.18, 0.0131, 0.7104], ["F", "4c", 0.2462, 0.7403, 0.9949]], "relaxed_in": "r²SCAN+U (U = 2.3 eV on Co)", "starting_structure": "a calculated one from the Alexandria database"}, "ground_state": {"method": "r²SCAN+U", "program": "dft", "energy_above_hull_meV_per_atom": 27, "magnetic_order": "antiferromagnetic"}, "notes_on_the_results": {"notes": ["Electrons, whose edge lies at the zone-boundary point k = (0.5, 0.5, −0.5): 39.0 mₑ along a, 40.6 along b and 1100 along c, with a harmonic mean of 59. Their density-of-states mass, with all bands and valleys, is 19.5 mₑ. At the edge's own wavevector, the next band of its spin lies 0.25 eV higher. Among the states within 0.1 eV of the edge, that vertical distance falls to about 0.15 eV.", "The valence band comes within 0.02 eV of its top at the zone-boundary point k = (0.5, 0.5, −0.5) too.", "Holes, whose edge lies at a point near k = (0.93, 0.27, −0.03): 28.8 mₑ along a, 59 along b and 960 along c, with a harmonic mean of 57. Their band comes within 0.02 eV of that edge at the zone-boundary point k = (0.5, 0.5, −0.5), where the gap counts as direct. Their density-of-states mass, with all bands and valleys, is 27.9 mₑ. At the edge's own wavevector, the next band of its spin lies 0.26 eV lower. Among the states within 0.1 eV of the edge, that vertical distance falls to about 0.09 eV.", "The remaining notes are on the crystal's structure and ground state.", "The crystal's relaxation began in space group P-3m1 with 14 atoms in the primitive cell, and didn't keep that symmetry."], "on_the_method": {"known_error": "We have no test on magnets or on bands as narrow as its electrons' and holes', whose masses depend strongly on the functional and the U, and whose real carriers often hop as small polarons."}}, "run_times": {"this_property": ["r²SCAN+U single point with band energies, 5 runs (14 atoms, 180 k-points, spin-polarised): from 35 s (bands at 40 k-points) to 2.6 min (bands at 320 k-points) on 16 vCPUs, summing to 6.1 min.", "BoltzTraP2, band interpolation and Boltzmann transport (14 atoms, 10 bands, 122 irreducible k-points): 4 s on 4 vCPUs (AMD EPYC).", "Together these used 98 vCPU-minutes."]}}